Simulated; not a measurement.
{"formula": "CrFeZn2", "space_group": "P4mm", "property": "Bader charges", "method": {"name": "r²SCAN, with Bader's analysis of the density", "program": "our DFT code", "known_error": "In our tests on over 100 crystals, our DFT code's and VASP's mean charges of an element differed by 0.01 e in the median, and by about 0.3 e at most, in perchlorates, where our DFT code's match a calculation with all the electrons."}, "notes": ["Sites are numbered by element in the order of the structure's list, and are given only where an element's atoms differ by 0.05 e or more.", "A Bader charge is not an oxidation state: in a salt it's usually smaller, and in an alloy it also counts how the atoms share the space.", "Our own script averages the atoms' charges, and gives any maximum of the density on a bond between two like atoms of a non-metal or metalloid to those atoms.", "Electrons between the atoms, as in an electride, count as an atom's unless the density has a maximum there.", "The remaining notes are on the crystal's structure and ground state.", "r²SCAN puts the magnetic metals Cr, Fe and Co too low in energy beside many of their compounds, so one that has been made can seem unstable, most of all where that element is among its competing phases.", "r²SCAN can give a metal moments that are too large, or that the real one lacks, and can choose the wrong order."], "caution": "The crystal's structure or ground state is in some doubt; see the notes after the results.", "values": {"mean_charges_e": {"Cr": 0.33, "Fe": -0.06, "Zn": -0.14}, "charges_of_unlike_sites_e": {"Zn1": -0.07, "Zn2": -0.2}, "mean_basin_volumes_Å3": {"Cr": 12.7, "Fe": 13.3, "Zn": 13.7}}, "structure": {"cell": {"a": 2.574, "c": 8.067}, "sites": [["Cr", "1a", 0, 0, 0], ["Fe", "1b", 0.5, 0.5, 0.2544], ["Zn", "1a", 0, 0, 0.4911], ["Zn", "1b", 0.5, 0.5, 0.7465]], "relaxed_in": "r²SCAN", "starting_structure": "a calculated one from the Alexandria database"}, "ground_state": {"method": "r²SCAN", "program": "our DFT code", "energy_above_hull_meV_per_atom": 152, "magnetic_order": "ferrimagnetic"}, "notes_on_the_results": {"notes": ["The remaining notes are on the crystal's structure and ground state.", "The crystal's relaxation moved far from the starting structure.", "In its magnetic order, a distortion shifts atoms by up to 0.01 Å, which is averaged out in the structure that is given."]}, "run_times": {"this_property": ["Our DFT code, r²SCAN single point with Bader charges (16 atoms, 392 k-points, spin-polarised): 61 s on 16 vCPUs (AMD EPYC)."]}}